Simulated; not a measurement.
{"formula": "Cs2U3TaO12", "space_group": "C2/m", "property": "band gap", "method": {"name": "HSE06, without phonons or spin–orbit coupling", "program": "dft", "known_error": "We have no test on such magnets, and in our tests on four magnetic dioxides of actinides HSE06 missed the measured gap by 0.3 eV on average."}, "notes": ["Whether the gap is direct is judged in the zone of the magnetic cell, which is twice as large as the crystal's primitive cell and folds its bands.", "Spin–orbit coupling, which is left out, splits a partly filled f shell, and may change this gap markedly.", "The remaining notes are on the crystal's structure and ground state.", "The ground state's moments on uranium are the spins alone, without the orbital moments that spin–orbit coupling brings. The real moments on uranium, and their order, may be quite different, or they may vanish.", "r²SCAN+U can choose the wrong magnetic order, or give one to a crystal that really has none.", "With a U, an order of the f orbitals can distort a crystal far more than it really does."], "caution": "The crystal's structure or ground state is in some doubt; see the notes after the results.", "structure": {"cell": {"a": 13.197, "b": 7.923, "c": 7.645, "beta": 123.48}, "sites": [["Cs", "4i", 0.3711, 0, 0.1286], ["U", "2a", 0, 0, 0], ["U", "4f", 0.25, 0.25, 0.5], ["Ta", "2c", 0, 0, 0.5], ["O", "4i", 0.0615, 0, 0.8019], ["O", "4i", 0.3177, 0, 0.5566], ["O", "8j", 0.1195, 0.1788, 0.5563], ["O", "8j", 0.1326, 0.1971, 0.1878]], "relaxed_in": "r²SCAN+U (U = 1 eV on uranium)", "starting_structure": "a calculated one from the Alexandria database"}, "values": {"band_gap_eV": 2.86, "gap_type": "direct", "least_direct_gap_eV": 2.86, "band_gap_with_spin_orbit_eV": null, "sizes_of_the_largest_moments_within_atomic_spheres_μB": {"U": 0.86}}, "ground_state": {"method": "r²SCAN+U", "program": "dft", "energy_above_hull_meV_per_atom": 5, "band_gap_eV": 1.44, "band_gap_with_spin_orbit_eV": 1.09, "magnetic_order": "antiferromagnetic", "kind_of_order_is_decided_in_this_method": false}, "notes_on_the_results": {"notes": ["HSE06 with spin–orbit coupling isn't set up here for magnets. The change that the coupling makes in r²SCAN+U would leave a gap of 2.52 eV, but what it does to this partly filled shell there needn't hold in HSE06.", "The remaining notes are on the crystal's structure and ground state.", "The crystal's relaxation began in space group R-3m with 18 atoms in the primitive cell, and didn't keep that symmetry.", "The magnetic order is undecided, since the lowest states are too close to rank with confidence. The spins lie 7.6 Å or more apart and hardly couple, so they would be paramagnetic at all but the lowest temperatures.", "The ground state's band edges weren't searched for again with spin–orbit coupling, so its gap with that may be too wide."]}, "run_times": {"this_property": ["HSE06 single point with band energies, 2 runs (36 atoms, 15 k-points, bands at 5 k-points, spin-polarised): 8.2 to 10 min each on 32 vCPUs (Intel Xeon).", "PBEsol+U single point, 2 runs (36 atoms, 4 k-points, spin-polarised): 44 to 74 s each on 4 vCPUs (Intel Xeon).", "PBEsol+U search for the lowest filling of the orbitals (36 atoms, 4 k-points, spin-polarised, light settings): 4.7 min on 4 vCPUs (Intel Xeon).", "Together these used 10 vCPU-hours."]}}